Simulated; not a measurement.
{"formula": "Ru2MnAl", "space_group": "P4/mmm", "property": "relaxed structure and formation energy", "method": {"name": "r²SCAN", "program": "dft", "known_error": "On magnetic metals in our tests, it missed measured formation enthalpies by 0.08 eV per atom and volumes by 2% on average. Its competing phases and elements may have used any of our builds. Put on one zero, their energies agreed within 0.13 meV per atom in nine of ten, but about one magnetic run in fifty ended in another state."}, "notes": ["A learned potential took the relaxation's first steps, and DFT finished it. No distortion of lower symmetry was looked for, except any that an order of spins or orbitals brings, so the crystal may be unstable against one.", "The hull is built from a list of measured and predicted phases of these elements, in the same method. Most of those were relaxed by a learned potential and then loosely by DFT, which in a few left the potential's cell as it was.", "In our tests the cohesive energies of 22 transition metals missed by 0.4 eV per atom on average, and a compound carries its elements' errors in proportion.", "The states at the Fermi level are averaged over about 0.1 eV.", "The formation energy is relative to hcp Ru, antiferromagnetic δ-Mn (lower in r²SCAN than its usual form) and fcc Al.", "r²SCAN can give a metal moments that are too large, or that the real one lacks, and can choose the wrong order."], "caution": "Some of these results are doubtful; see the notes after them.", "structure": {"cell": {"a": 2.968, "c": 5.996}, "sites": [["Ru", "2g", 0, 0, 0.2478], ["Mn", "1c", 0.5, 0.5, 0], ["Al", "1d", 0.5, 0.5, 0.5]], "relaxed_in": "r²SCAN", "before_relaxation": {"source": "a calculated one from the Open Quantum Materials Database", "space_group": "P4/mmm", "cell": {"a": 2.984, "c": 5.981}, "sites": [["Ru", "2g", 0, 0, 0.2448], ["Mn", "1c", 0.5, 0.5, 0], ["Al", "1d", 0.5, 0.5, 0.5]]}}, "values": {"formation_energy_eV_per_atom": -0.452, "energy_above_hull_meV_per_atom": 35, "cohesive_energy_eV_per_atom": 5.31, "band_gap_eV": 0.0, "states_at_fermi_level_per_eV_per_atom": 0.51, "unenhanced_sommerfeld_coefficient_mJ_per_K2_per_mol_of_atoms": 1.21, "density_g_per_cm3": 8.93, "volume_Å3_per_atom": 13.21, "magnetic_order": "antiferromagnetic", "kind_of_order_is_decided_in_this_method": true, "net_moment_μB_per_formula_unit": 0.0, "dimensions_of_bonding": 3, "is_polar": false, "nearest_neighbours_Å": {"Ru–Mn": 2.57, "Ru–Al": 2.59}, "neighbours": {"Ru": "4 Mn at 2.57 Å, 4 Al at 2.59 Å and 6 Ru (5 at 2.97 and 1 at 3.02 Å)", "Mn": "8 Ru at 2.57 Å, 4 Mn at 2.97 Å and 2 Al at 3.00 Å", "Al": "8 Ru at 2.59 Å, 4 Al at 2.97 Å and 2 Mn at 3.00 Å"}, "lowest_mixture_of_other_formulas": [{"formula": "MnRu4Al3", "space_group": "P4/mmm", "share_of_atoms": 0.667, "formation_energy_eV_per_atom": -0.609, "structure_is_by_analogy": true}, {"formula": "MnRu", "space_group": "Pm-3m", "share_of_atoms": 0.333, "formation_energy_eV_per_atom": -0.122, "structure_is_by_analogy": true}], "energy_above_that_mixture_meV_per_atom": -5}, "notes_on_the_results": {"notes": ["The crystal lies 35 meV per atom above another structure of this formula, one from the Materials Project in space group Fm-3m. That structure has a formation energy of −0.486 eV per atom and 13.1 Å³ per atom, and is listed with 4 atoms in its primitive cell. On its own mesh of k-points, that structure's gap is zero in r²SCAN.", "In its magnetic order, a distortion shifts atoms by up to 0.02 Å, which is averaged out in the structure that is given."]}, "run_times": {"relaxation_and_ground_state": ["The learned potential PET-OMat, first guess at the structure, which DFT may not use (4 atoms): 8 s on 4 vCPUs (Intel Xeon).", "r²SCAN single point, 2 runs (4 atoms, spin-polarised): 10 s (192 k-points) and 18 s (576 k-points, light settings) on 4 vCPUs (Intel Xeon).", "r²SCAN relaxation (4 atoms, 810 k-points, spin-polarised, 6 steps): 19 s on 4 vCPUs (Intel Xeon).", "r²SCAN relaxation, 5 runs (spin-polarised): from 8 s (8 atoms, 392 k-points, 4 steps) to 59 s (16 atoms, 1,024 k-points, 4 steps) on 16 vCPUs (Intel Xeon), summing to 2.1 min.", "r²SCAN single point, 8 runs (spin-polarised, light settings): from 8 s (4 atoms, 576 k-points) to 21 s (8 atoms, 288 k-points) on 4 vCPUs (Intel Xeon), summing to 96 s.", "r²SCAN single point, 6 runs (spin-polarised): from 11 s (16 atoms, 150 k-points, light settings) to 40 s (16 atoms, 1,024 k-points) on 16 vCPUs (Intel Xeon), summing to 1.7 min.", "r²SCAN single point with band energies (16 atoms, 1,024 k-points, bands at 184 k-points, spin-polarised): 1.8 min on 16 vCPUs (Intel Xeon).", "Together these used 99 vCPU-minutes."]}}